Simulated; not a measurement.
{"formula": "NiPt2Cu", "space_group": "I4/mmm", "property": "magnetocrystalline anisotropy and orbital moments", "method": {"name": "r²SCAN with spin–orbit coupling, in the projected form, by second variation, summed by tetrahedra", "program": "dft", "known_error": "On 20 ferromagnetic metals in our tests, given their measured structures and orders, it had the measured easy direction for 16 and the anisotropy constant within a factor of two for 10, but another order can reverse its sign. r²SCAN has no unique form for spins that can tilt. On 60 random magnets with small cells, in the DFT code but with smearing, older PAW data and coarser k-meshes, the spin–orbit part in its multicollinear form, which we trust less, differed from the projected form's by a median of 21%, and had the other sign for 6. In the projected form, second variation came within 10% of self-consistent runs for 56 of the 58 of those that had both."}, "notes": ["With so heavy an element, second variation can be a third off a self-consistent result.", "The anisotropy is for 0 K, and includes the dipolar energy. We haven't tested the orbital moments against measurements.", "The remaining notes are on the crystal's structure and ground state.", "r²SCAN can give a metal moments that are too large, or that the real one lacks, and can choose the wrong order."], "structure": {"cell": {"a": 3.872, "c": 7.1}, "sites": [["Ni", "2a", 0, 0, 0], ["Pt", "4d", 0, 0.5, 0.25], ["Cu", "2b", 0, 0, 0.5]], "relaxed_in": "r²SCAN", "starting_structure": "a calculated one from the Alexandria database"}, "values": {"anisotropy_constant_MJ_per_m3": -3.59, "anisotropy_energy_meV_per_magnetic_atom": -1.2, "easy_plane_at_right_angles_to": "c", "direction_is_clear_of_the_k_point_error": true, "field_that_turns_it_out_of_the_plane_T": 25, "spin_magnetisation_T": 0.36, "orbital_moments_μB": {"spins along c": {"Ni": 0.071, "Pt": 0.058, "Cu": -0.004}, "spins along [110]": {"Ni": 0.021, "Pt": 0.088, "Cu": -0.006}}}, "ground_state": {"method": "r²SCAN", "program": "dft", "energy_above_hull_meV_per_atom": 2, "magnetic_order": "ferromagnetic"}, "notes_on_the_results": {"notes": ["Spin–orbit coupling is added to the collinear state by second variation. In r²SCAN the spin moments within atomic spheres are Ni 1.11, Pt 0.28, Cu 0.05 μB.", "The spins lie in the plane at right angles to c. Along c they cost 1.19 meV per magnetic atom more, so K = −3.59 MJ/m³, to within about 0.11 from the k-points and how they are summed.", "In meV per magnetic atom, the energy along [110] less that along c is made of −1.19 from spin–orbit coupling in second variation with smearing, −0.01 from removing the smearing and +0.00 from the dipolar fields between the atoms (without a sample's shape). Half the change in each element's spin–orbit energy is Ni +0.55, Pt −1.31, Cu +0.04. That splits what two elements cause together equally between them, and would add up to the first part if second order were exact. Here the shares add up to −0.72, which is far from it, so they are at best a rough guide to which element causes the anisotropy.", "Orbital moments are means over a site's atoms, projected on orthogonalised (Löwdin) atomic orbitals, in second variation, and positive where parallel to the atom's spin.", "As a magnet it has no easy axis, and so no magnetic hardness.", "The dipolar part is summed over the spin density of the run without spin–orbit coupling. It leaves out each atom's field on itself, taking an atom to be all the points that lie nearest to it.", "In its projected form, r²SCAN sees the spin density only along the direction that is being tested, so a tilt of the spins away from that direction has no exchange field.", "The finest k-mesh has 23,328 points. The directions' energies are summed on it by tetrahedra, which have no smearing but converge more slowly with the k-mesh. The density, the spin and orbital moments and the elements' shares have a Gaussian smearing of 0.1 eV. The PAW data and the cutoff, of 627 eV, are the defaults of the DFT code."]}, "run_times": {"this_property": ["r²SCAN single point (4 atoms, 864 k-points, spin-polarised): 31 s on 4 vCPUs (Intel Xeon).", "NumPy and SciPy, dipolar sum over the spin density: 3 s on 4 vCPUs (Intel Xeon).", "r²SCAN single point with force-theorem magnetic anisotropy, continued from the converged state, 2 runs (4 atoms, 864 k-points, spin-polarised): 3.2 min (6,912-point k-mesh for the non-self-consistent bands) and 6.5 min (23,328-point k-mesh for the non-self-consistent bands) on 4 vCPUs (Intel Xeon).", "Together these used 41 vCPU-minutes."]}}